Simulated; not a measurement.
{"formula": "Cu6SnWS8", "space_group": "F-43m", "property": "self-trapping of a carrier as a small polaron", "of": {"carrier": "hole"}, "method": {"name": "r²SCAN supercell at one k-point, searched from several distortions in PBEsol, with the carrier's self-interaction avoided by taking its energy from an orbital of the distorted, neutral cell and its forces from a run with a twentieth of it", "program": "VASP 6.6.1, with our DFT code for the permittivities", "known_error": "In 34 cases in oxides and halides, of which only three were free holes, it agreed with measurement on whether a carrier traps itself."}, "notes": ["A starting distortion around a single atom was calculated for Cu and S, and for no other element.", "Only a few of the crystal's bonds and sites were distorted, so a trap elsewhere isn't ruled out.", "The values leave out spin–orbit coupling.", "The remaining notes are on the crystal's structure and ground state.", "r²SCAN puts Cu's and Ag's filled d levels too high, so such a compound's gap is typically 0.6 to 1.1 eV too narrow, and can close."], "caution": "The crystal's structure or ground state is in some doubt; see the notes after the results.", "structure": {"cell": {"a": 10.808}, "sites": [["Cu", "24f", 0.2515, 0, 0], ["Sn", "4c", 0.25, 0.25, 0.25], ["W", "4a", 0, 0, 0], ["S", "16e", 0.3803, 0.3803, 0.3803], ["S", "16e", 0.8795, 0.8795, 0.8795]], "relaxed_in": "r²SCAN", "starting_structure": "a calculated one from the Materials Cloud three-dimensional crystals database, as copied in the data set Massive Atomic Diversity"}, "values": {"trapping_energy_eV": 0.0}, "ground_state": {"method": "r²SCAN", "program": "our DFT code", "energy_above_hull_meV_per_atom": 0, "magnetic_order": "none"}, "notes_on_the_results": {"notes": ["The supercell has 64 atoms, and its images lie 10.8 Å apart. In that cell, at one mean-value k-point, away from Γ, VASP relaxed six starting distortions with PBEsol, in which none bound the hole, and then the likeliest of them with r²SCAN. In r²SCAN, at that k-point, the undistorted cell's highest filled orbital is 64% on Cu and 31% on S, counting only what lies within spheres about the atoms.", "No self-trapped hole was found. From the likeliest starting structure it spread too far to count as localised in both functionals, even when the forces that it exerts on the atoms were artificially increased. So the trapping energy is given as 0. A large polaron, wider than the cell, isn't ruled out.", "The remaining notes are on the crystal's structure and ground state.", "Learned potentials relaxed some other structures of this formula and put them higher, and DFT didn't calculate them, so one may still be lower."]}, "run_times": {"this_property": ["Our DFT code, r²SCAN single point (16 atoms, 3×3×3 k-mesh): 11 s on 4 vCPUs (AMD EPYC).", "Our DFT code, r²SCAN DFPT Γ-point phonons, permittivity and Born charges with their ground state (16 atoms, 5×5×5 k-mesh, further k-points of its own for the field's response): 98 s on 16 vCPUs (AMD EPYC)."]}}